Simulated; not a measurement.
{"property": "core-level binding energies and their shifts (XPS)", "surface": "hydroxylated anatase TiO₂(001), with 4.7 terminal OH per nm²", "species": "MoOCl4 (tetrachlorooxomolybdenum), adsorbed whole. Its Mo is bonded to 1 O of the surface. It accepts 3 hydrogen bonds.", "series": ["Core levels after adsorption of compounds of Mo on hydroxylated anatase TiO₂(001), with 4.7 terminal OH per nm², changing the ligands", "Core levels after adsorption of MoOCl4 on hydroxylated crystalline oxides, changing the oxide"], "slab": "The slab was cut from the bulk crystal, with 4 trilayers, of which the lowest 2 are held. Split water has opened every third row of its Ti–O–Ti bridges, at places that were sought with the learned potential PET-MAD and ranked in r²SCAN+rVV10. Its back has the same ending, which is held too. Here its cell has 12 H, 79 O, 36 Ti, Mo and 4 Cl in all, on 1.28 nm², which makes 0.78 of the added species per nm². The spacing of the opened rows is this cell's, and the slab leaves out the real clean face's reconstruction. One OH in six gives no hydrogen bond.", "definition": "A binding energy is the energy that takes one electron out of that atom's core shell, with the other electrons relaxed and the nuclei held, as in the main line of an X-ray photoelectron spectrum (XPS). It counts from the clean face's vacuum level, with the substrate's own lines held where they are on the clean face, as spectra are aligned in practice. A measured spectrum counts from the sample's Fermi level, and so lies several eV lower, so it's the distances between the lines here, the substrate's included, that compare with one. A shift is this line less the other, so that a positive one is a higher binding energy. Its initial-state part is the change in the depth of the shell's Kohn–Sham level without a hole, and its final-state part is the rest, which is negative where the hole is better screened. Satellites, multiplets and vibrations are left out.", "method": "Plane-wave PAW DFT in VASP 6.6.1, in r²SCAN, HSE06 and PBEsol, all on that one structure, with a cutoff of 450 eV, real-space projectors, Gaussian smearing of 0.05 eV, a shifted 2×2 mesh, and the Coulomb kernel cut off across the vacuum. The PAW files are H, O, Ti_sv, Mo_sv and Cl_GW. Each energy is the difference of two self-consistent total energies, with and without the hole (ΔSCF). The hole is spherical and has no spin, and the rest of the core is frozen. The runs have no spin. The electron leaves the slab. Our own classical correction turns the thin slab, with a hole in every cell, into a thick solid with one hole. It treats the hole as a charge in a layered dielectric (after Komsa and Pasquarello, Phys. Rev. Lett. 110, 095505, 2013), whose permittivity is the slab's own answer to a field in r²SCAN. With a hole the bands' fillings are held, with few or no empty bands, so VASP's warnings of too few bands and of their order are expected. The energy is minimised until a step gains under 3 meV, or for at most 16 steps (twice, if those still gain over 30), in PBEsol from the ground state's orbitals, and then in each other functional from the last one's. That aims at the state which grows out of the ground state, though where the hole pulls an empty level down, electrons can drift into it. HSE06 took one point of that mesh, plus r²SCAN's change from there to the whole mesh. Charges are Bader's, from critic2, and count the hole's own. They're only a rough guide to a shift, since a hole makes its atom's basin swell, and the border between two atoms of one element moves easily. So a species' gain of Bader electrons overstates what the hole draws from the slab, most of all where its atom is bonded to the surface. A bond here is a distance within about 0.4 Å of the sum of two covalent radii.", "scale": "", "known_errors": "Our lab check was on OH, water and small molecules on oxides, half of them on TiO₂. r²SCAN missed 14 measured shifts between two lines of one element in one sample by 0.30 eV on average, or 11% of their mean size (HSE06 by 0.31 eV and PBEsol by 0.29 eV), and by 1.1 at most, and had the right sign in 14 of the 14 of 0.2 eV or more. It missed 4 distances between lines of unlike elements by 0.34 eV on average, or 0.16% (HSE06 by 0.26 eV and PBEsol by 0.53 eV), and by 0.5 at most. That met our own marks. It had no case like this one, with such a species on this sort of substrate, so these values' errors may be larger. A transition metal's own line in a compound is less sure: r²SCAN missed 6 measured shifts of Ti, Cr, Fe and Co between gases by 0.45 eV on average, or 18% (HSE06 by 0.30 eV). The scale of Mo and Ti is set in a metallic crystal, and carries over to other materials less well. On such scales r²SCAN's binding energies of gases were off from measurements by -0.1 to +0.1 eV for Sn, -1.2 to -0.3 eV for Ti, -1.1 to -0.3 eV for Cr, +0.3 to +0.4 eV for Fe and +0.2 to +0.9 eV for Co (at most 0.3%), and no other element was tested. A distance between such a line and another element's has that error too, and shifts between like compounds should be surer. On the molecules by which we chose the PAW files, r²SCAN's shifts differed on average from those of all-electron PySCF, whose whole core relaxes, by 0.17 eV for Mo (3%; 4 molecules; 0.04 eV in the final-state part alone), 0.09 eV for Cl (3%; 7 molecules; 0.03 eV in the final-state part alone), 0.03 eV for O (2%; 8 molecules; 0.05 eV in the final-state part alone) and 0.09 eV for Ti (3%; 3 molecules; 0.10 eV in the final-state part alone). In tests on a few insulators and semiconductors, a line moved by 0.03 eV on average and 0.16 at most with the holes twice as far apart, at the same coverage (21 holes, in PBEsol); by 0.03 eV on average and 0.10 at most with a thicker slab (9 holes, in PBEsol); by 0.01 eV on average and 0.08 at most with a finer k-mesh (15 holes, in PBEsol); by 0.03 eV on average and 0.13 at most with a cutoff of 600 eV and exact projectors (9 holes, in r²SCAN). Between our thin slabs of one compound, the distance of the substrate's own lines from each other varies by up to about 0.4 eV (0.7 in SrTiO₃). No shift of a surface species from a free molecule was checked against measurements, and such a one also has the error of the face's vacuum level. The lines are for this coverage, and include the field of the species in the other cells. In three PBEsol tests outside metals, a quarter of the coverage moved a line by 0.14 to 0.37 eV, or 14 to 27% of the species' change to the vacuum level. A line also depends on its structure: bonds 0.02 Å shorter moved one molecule's Hf 4f by 0.22 eV.", "substrate": {"about": "Its own lines are of a hole on one atom near the clean slab's middle, which is only 5 Å under its outermost atoms, moved by their initial-state shifts to the mean of that element's atoms there.", "binding_energy_eV": {"Ti 2p3/2": {"r²SCAN": 463.5, "HSE06": 463.84, "PBEsol": 463.03}, "O 1s": {"r²SCAN": 535.65, "HSE06": 535.76, "PBEsol": 535.69}}, "standard_deviation_of_those_atoms'_levels_in_r²SCAN_eV": {"Ti": 0.06, "O": 0.12}, "electronic_permittivity_in_the_slab's_middle_in_r²SCAN": 5.6, "change_of_the_vacuum_level_from_the_clean_face's_in_r²SCAN_eV": 0.32}, "lines": [{"line": "Mo 3d5/2", "atom": "Mo1", "which_is": "Mo in MoOCl4, bonded to O and 4 Cl, and to O of the surface", "atoms_like_it_with_itself": 1, "bond_lengths_ang": {"O": [1.65], "Cl": [2.3, 2.31, 2.32, 2.34], "surface O": [2.35]}, "height_over_the_clean_face's_outermost_heavy_atom_ang": 2.4, "rerun": "So r²SCAN and HSE06 were run again from r²SCAN's own ground state, which stops sooner, with less of that transfer, and those are the values here. Where a transfer is real, the first value may be the better one. PBEsol's correction for the images takes the new dipole too. At first r²SCAN gave 238.44 eV.", "doubt": "Its energy was slow to settle, probably as electrons drifted into a level that the hole pulls down. So every functional's value may include some or all of that transfer, and a measured line may be split, or lie higher. The functionals differ by over 1 eV, which is far more than usual.", "binding_energy_eV": {"r²SCAN": 238.78, "HSE06": 239.55, "PBEsol": 238.16}, "shifts": [{"from": "free MoOCl4's Mo bonded to O and 4 Cl", "eV": {"r²SCAN": -1.3, "HSE06": -1.24, "PBEsol": -1.38}, "initial-state_part_in_r²SCAN_eV": -0.09, "final-state_part_in_r²SCAN_eV": -1.21}], "in_r²SCAN": {"bader_charge_without_and_with_the_hole_e": [2.43, 2.07], "species'_gain_of_bader_electrons_with_the_hole": 0.21, "correction_for_the_hole's_images_already_included_eV": 2.93}}, {"line": "Cl 2p3/2", "atom": "Cl2", "which_is": "Cl in MoOCl4, bonded to Mo", "atoms_like_it_with_itself": 4, "bond_lengths_ang": {"Mo": [2.32]}, "hydrogen_bonds": ["accepted from O, 2.57 Å from the H"], "height_over_the_clean_face's_outermost_heavy_atom_ang": 1.7, "binding_energy_eV": {"r²SCAN": 204.4, "HSE06": 204.46, "PBEsol": 204.4}, "shifts": [{"from": "free MoOCl4's Cl bonded to Mo", "eV": {"r²SCAN": -1.39, "HSE06": -1.38, "PBEsol": -1.42}, "initial-state_part_in_r²SCAN_eV": -0.29, "final-state_part_in_r²SCAN_eV": -1.1}], "in_r²SCAN": {"bader_charge_without_and_with_the_hole_e": [-0.46, 0.09], "species'_gain_of_bader_electrons_with_the_hole": 0.1, "range_of_the_like_atoms'_initial-state_shifts_from_this_one_eV": [-0.06, 0.07], "correction_for_the_hole's_images_already_included_eV": 2.92}}, {"line": "O 1s", "atom": "O3", "which_is": "O in MoOCl4, bonded to Mo", "atoms_like_it_with_itself": 1, "bond_lengths_ang": {"Mo": [1.65]}, "height_over_the_clean_face's_outermost_heavy_atom_ang": 4.0, "doubt": "Its energy was slow to settle, probably as electrons drifted into a level that the hole pulls down. So every functional's value may include some or all of that transfer, and a measured line may be split, or lie higher. ", "binding_energy_eV": {"r²SCAN": 537.5, "HSE06": 537.69, "PBEsol": 537.46}, "shifts": [{"from": "the substrate's own line", "eV": {"r²SCAN": 1.85, "HSE06": 1.93, "PBEsol": 1.77}, "initial-state_part_in_r²SCAN_eV": 1.73, "final-state_part_in_r²SCAN_eV": 0.12}, {"from": "free MoOCl4's O bonded to Mo", "eV": {"r²SCAN": -1.62, "HSE06": -1.53, "PBEsol": -1.66}, "initial-state_part_in_r²SCAN_eV": -0.36, "final-state_part_in_r²SCAN_eV": -1.26}], "in_r²SCAN": {"bader_charge_without_and_with_the_hole_e": [-0.65, -0.45], "species'_gain_of_bader_electrons_with_the_hole": 0.17, "correction_for_the_hole's_images_already_included_eV": 2.95}}, {"line": "O 1s", "atom": "O4", "which_is": "surface O bonded to H and Ti, and to Mo of the species", "atoms_like_it_with_itself": 1, "bond_lengths_ang": {"H": [1.01], "Ti": [1.85], "species Mo": [2.35]}, "hydrogen_bonds": ["donated to O, 1.55 Å from the H"], "height_over_the_clean_face's_outermost_heavy_atom_ang": 0.1, "binding_energy_eV": {"r²SCAN": 536.54, "HSE06": 536.6, "PBEsol": 536.52}, "shifts": [{"from": "the substrate's own line", "eV": {"r²SCAN": 0.88, "HSE06": 0.84, "PBEsol": 0.83}, "initial-state_part_in_r²SCAN_eV": 0.0, "final-state_part_in_r²SCAN_eV": 0.88}], "in_r²SCAN": {"bader_charge_without_and_with_the_hole_e": [-1.27, -0.83], "correction_for_the_hole's_images_already_included_eV": 2.63}}], "agreement_of_the_functionals": {"shifts_whose_sign_they_agree_on": 5, "shifts_whose_sign_they_disagree_on": 0, "their_mean_span": "0.10 eV, or 7% of the shifts' mean size"}, "clean_face's_top_atoms'_binding_energies_in_r²SCAN_eV": ["O bonded to H and Ti, 0.1 Å deep: 536.17", "O bonded to H and Ti, 0.1 Å deep: 536.97", "O bonded to 2 Ti, 0.9 Å deep: 535.73", "O bonded to 3 Ti, 1.9 Å deep: 535.79", "O bonded to 3 Ti, 3.5 Å deep: 535.63"], "structure": {"about": "In Å, with z along the outward normal. The atoms with lines are numbered, and the rest of the species and the slab's nearest atoms follow.", "cell_ang": [[11.325, 0.0, 0.0], [0.0, 11.325, 0.0], [0.0, 0.0, 26.0]], "atoms": ["Mo1 0.00 0.00 0.00", "Cl2 -1.65 -1.50 -0.66", "O3 -0.03 -0.33 1.62", "O4 0.03 0.48 -2.30", "Cl 1.58 1.68 0.00", "Cl -1.65 1.66 -0.01", "Cl 1.63 -1.53 -0.62", "H 0.04 1.49 -2.39", "Ti -0.02 -0.48 -3.88", "H -1.00 3.08 -1.99", "O -0.20 3.01 -2.53", "H 3.17 0.25 -1.62", "H -3.26 0.26 -1.60", "O -0.03 -2.16 -3.33", "O 1.87 -0.25 -4.33", "O -1.91 -0.22 -4.32", "H -3.78 2.13 -2.36", "H 3.79 2.12 -2.33", "O -3.79 0.56 -2.36", "O 3.72 0.55 -2.36", "O -3.79 -2.15 -3.29", "O 3.75 -2.16 -3.28", "O -3.71 3.12 -2.48"]}, "run_times": ["the ground state of a slab in VASP, in PBEsol and then r²SCAN, with its answer to a field (132 atoms): 2,092 s on 16 vCPUs (Intel Xeon).", "the ground state of a slab in VASP, in PBEsol and then r²SCAN and then HSE06 (132 atoms): 5,413 s on 16 vCPUs (AMD EPYC).", "a core hole of a slab in VASP, in PBEsol and then r²SCAN, 4 runs (132 atoms): 783 to 1,995 s each on 16 vCPUs (AMD EPYC, Intel Xeon).", "a core hole of a slab in VASP, in PBEsol and then r²SCAN and then HSE06, 4 runs (132 atoms): 2,788 to 5,334 s each on 16 vCPUs (AMD EPYC, Intel Xeon).", "a core hole of a slab in VASP, in r²SCAN (132 atoms): 1,657 s on 16 vCPUs (AMD EPYC).", "a core hole of a slab in VASP, in r²SCAN and then HSE06 (132 atoms): 3,817 s on 16 vCPUs (AMD EPYC)."]}